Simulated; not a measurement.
{"formula": "Fr2MnCl6", "space_group": "Fm-3m", "property": "band gap", "method": {"name": "HSE06, without phonons or spin–orbit coupling, but for the values that name the coupling", "program": "dft", "known_error": "In our tests on 44 magnetic insulators of 3d metals, HSE06 missed the measured gap, mostly an edge of absorption, by 0.7 eV on average, and was usually too wide."}, "notes": ["Whether the gap is direct is judged in the zone of the magnetic cell, which is twice as large as the crystal's primitive cell and folds its bands.", "That is with the moments along c, and is only an estimate, since a magnet's band edges may be other states in the two methods.", "The remaining notes are on the crystal's structure and ground state.", "Nearly all the compounds of Fr from which the hull is built are copies of like elements' compounds, so a missing competing phase is likelier than usual.", "r²SCAN+U+rVV10 can choose the wrong magnetic order, or give one to a crystal that really has none."], "structure": {"cell": {"a": 10.272}, "sites": [["Fr", "8c", 0.25, 0.25, 0.25], ["Mn", "4a", 0, 0, 0], ["Cl", "24e", 0.224, 0, 0]], "relaxed_in": "r²SCAN+U+rVV10 (U = 1.7 eV on Mn)", "starting_structure": "a guess, made by putting other elements into another crystal's structure, with its cell estimated from like compounds, by learned potentials and a fit to DFT's volumes"}, "values": {"band_gap_eV": 2.25, "gap_type": "indirect, but nearly direct", "least_direct_gap_eV": 2.28, "band_gap_with_spin_orbit_eV": 2.23, "sizes_of_the_largest_moments_within_atomic_spheres_μB": {"Mn": 3.19}}, "ground_state": {"method": "r²SCAN+U+rVV10", "program": "dft", "energy_above_hull_meV_per_atom": 0, "band_gap_eV": 1.31, "band_gap_with_spin_orbit_eV": 1.29, "magnetic_order": "antiferromagnetic"}, "notes_on_the_results": {"notes": ["The gap with spin–orbit coupling is HSE06's, less the 0.02 eV that the coupling takes from the gap in r²SCAN+U+rVV10 on this structure.", "The remaining notes are on the crystal's structure and ground state.", "The spins lie 7.3 Å or more apart and hardly couple, so they would be paramagnetic at all but the lowest temperatures."]}, "run_times": {"this_property": ["HSE06 single point with band energies (18 atoms, 8 k-points, bands at 4 k-points, spin-polarised): 18 s on 32 vCPUs (Intel Xeon)."]}}